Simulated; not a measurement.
{"material": "LaGa₂ on AlN(000-1)", "family": "contacts to nitride semiconductors", "design": {"semiconductor": "AlN", "face": "(000-1)", "contact": "LaGa2"}, "name": "LaGa₂ on AlN(000-1)", "semiconductor": "AlN", "semiconductor_face": "(000-1)", "contact": "LaGa2", "contact_structure": "relaxed from COD 8101139", "contact_space_group": "P6/mmm", "spin": "none, so any magnetic order is left out", "terminating_element": null, "segregated_element": null, "method": "Periodic cells of alternating semiconductor and contact, each with two interfaces and its own orientation of the contact, which takes the strain. The learned potential PET-MAD chose each cell's endings and arrangement. Our DFT code then relaxed all but the semiconductor's middle in r²SCAN (PAW, 480 eV). A barrier joins r²SCAN's Fermi level to the bulk's HSE06 band edges through the electrostatic potential in that middle, with spin–orbit coupling in the valence edge. It is the named face's, and the interface energy is the mean of that face's and the opposite one's. The interface energy is against the bulk semiconductor and the strained contact, whose strain energy is the learned potential's, at the chemical potentials given, and against the pure element for any added atoms. A relaxation has settled once its forces are under 0.12 eV/Å and the next step promises under 0.03 eV, or once they are under 0.35 eV/Å and two steps have gained under 0.03 eV.", "check_against_measurements": {"summary": "This method failed its comparison with measurements on such contacts. Against published electron barriers of 13 contacts on GaN and AlN, it was 1.16 eV off (root mean square), though studies of n-type and p-type layers differ by more than that among themselves. Within one study, the difference between two contacts was 1.00 eV off, which is worse than the 0.42 eV of predicting none. AlGaN₂, BN, most compounds and interface energies are unchecked. That comparison came before the search was made to favour stoichiometric faces, and a rerun of most of its cases was still worse than predicting none. The calculated gaps of GaN and AlN are 3.15 and 5.61 eV, against a measured 3.43 (Liu et al., MRS Proceedings) and 6.02 (Physical Review B 82, 075208, 2010). So these values are this method's, and aren't known to be a real contact's.", "properties": {}}, "notes": ["with one cell, the barrier is that of the arrangement found, and another search could give a different one", "on this polar face the barrier is rough, as the potential's slope in the semiconductor's middle is followed in a straight line to the face", "every interface is clean and at 0 K; the search lets the outer 3 to 4 Å of each crystal mix, which for a reactive metal can take up most or all of the contact, as that may be only 11 Å thick", "the search is short and can miss the lowest arrangement, and the barriers have no image lowering or band bending", "the k-mesh is shifted to leave out the zone's centre, so states at a band's very edge aren't sampled; a negative barrier means that the Fermi level lies in the band, and its size is rough", "VASP supplied the band edges' small steps from the k-mesh to the true extrema, and the spin–orbit shift", "the search could add or remove outer atoms, so the element that meets the contact needn't be the one that usually ends this face"], "electron_barrier_eV": 2.92, "hole_barrier_eV": 2.69, "hse06_band_gap_eV": 5.61, "interface_energy_J_per_m2": 1.34, "values_are": "means over the cells", "cells_without_a_result": 0, "barrier_standard_error_eV": 0.27, "barrier_standard_error_is": "from the 0.27 eV by which such a contact's cells usually scatter", "chemical_potentials_against_the_elements_eV": {"Al": -1.63, "N": -1.63, "La": -1.23, "Ga": -0.62}, "cells": [{"contact_face": "(0001)", "contact_strains_percent": [-4.4, -4.4], "area_angstrom2": 58.5, "formula": "Al56Ga24La16N60", "electron_barrier_eV": 2.92, "hole_barrier_eV": 2.69, "interface_energy_J_per_m2": 1.34, "rough_electron_barrier_at_the_opposite_face_eV": 1.7, "k_mesh": [4, 4, 1], "largest_force_eV_per_angstrom": 0.084, "relaxation_settled": true, "thickest_mixed_layer_angstrom": 0.0, "contact_atoms": 40, "contact_atoms_over_3.6_angstrom_from_the_semiconductors": 32, "structure_from_the_learned_potential": {"lattice_angstrom": [[6.212, 5.38, 0.0], [-7.765, 2.69, 0.0], [-0.108, -0.773, 37.201]], "species": ["Ga", "Ga", "Ga", "Ga", "Ga", "Ga", "Ga", "Ga", "La", "La", "La", "La", "N", "N", "N", "N", "Al", "Al", "Al", "Al", "Al", "Al", "Al", "N", "N", "N", "N", "N", "N", "N", "Al", "Al", "Al", "Al", "Al", "Al", "Al", "N", "N", "N", "N", "N", "N", "N", "Al", "Al", "Al", "Al", "Al", "Al", "Al", "N", "N", "N", "N", "N", "N", "N", "Al", "Al", "Al", "Al", "Al", "Al", "Al", "N", "N", "N", "N", "N", "N", "N", "Al", "Al", "Al", "Al", "Al", "Al", "Al", "N", "N", "N", "N", "N", "N", "N", "Al", "Al", "Al", "Al", "Al", "Al", "Al", "N", "N", "N", "N", "N", "N", "N", "Al", "Al", "Al", "Al", "Al", "Al", "Al", "N", "N", "N", "N", "N", "N", "N", "Al", "Al", "Al", "Al", "Al", "Al", "Al", "N", "N", "N", "N", "N", "N", "N", "La", "La", "La", "La", "Ga", "Ga", "Ga", "Ga", "Ga", "Ga", "Ga", "Ga", "La", "La", "La", "La", "Ga", "Ga", "Ga", "Ga", "Ga", "Ga", "Ga", "Ga", "La", "La", "La", "La"], "cartesian_positions_angstrom": [[3.925, 4.885, -13.433], [-3.051, 3.537, -13.4], [-0.726, 3.969, -13.455], [0.031, 6.241, -13.368], [0.811, 2.162, -13.212], [-4.621, 5.318, -13.362], [2.376, 6.684, -13.194], [-1.541, 8.002, -13.142], [1.586, 4.419, -10.958], [-5.287, 3.032, -10.859], [-1.54, 2.062, -10.615], [-2.439, 5.601, -10.615], [-3.274, 3.4, -9.754], [-0.21, 3.648, -9.742], [3.463, 3.882, -9.788], [-0.077, 7.173, -9.074], [3.174, 3.622, -7.973], [-3.103, 3.583, -7.891], [0.01, 3.562, -7.898], [1.38, 6.387, -7.739], [-6.208, 3.414, -7.7], [-1.33, 6.374, -7.692], [-1.608, 0.892, -7.129], [1.602, 2.616, -7.357], [-2.989, 5.428, -7.334], [-1.551, 2.705, -7.2], [2.996, 5.404, -7.239], [0.041, 5.279, -7.08], [-4.59, 2.732, -7.081], [-0.029, 0.023, -7.031], [-4.622, 2.711, -5.219], [-3.089, 5.396, -5.356], [-1.547, 2.773, -5.257], [0.009, 5.344, -5.222], [0.034, -0.018, -5.156], [1.57, 2.667, -5.366], [2.999, 5.339, -5.266], [-6.196, 3.598, -4.676], [3.106, 3.565, -4.738], [-3.086, 3.631, -4.678], [-1.552, 6.256, -4.676], [-1.602, 0.903, -4.802], [0.036, 3.553, -4.682], [1.532, 6.288, -4.66], [-6.212, 3.586, -2.781], [3.106, 3.586, -2.781], [-3.106, 3.586, -2.781], [-1.553, 6.276, -2.781], [-1.553, 0.897, -2.781], [0.0, 3.586, -2.781], [1.553, 6.276, -2.781], [-4.659, 2.69, -2.193], [-3.106, 5.38, -2.193], [-1.553, 2.69, -2.193], [0.0, 5.38, -2.193], [0.0, 0.0, -2.193], [1.553, 2.69, -2.193], [3.106, 5.38, -2.193], [-4.659, 2.69, -0.294], [-3.106, 5.38, -0.294], [-1.553, 2.69, -0.294], [0.0, 5.38, -0.294], [0.0, 0.0, -0.294], [1.553, 2.69, -0.294], [3.106, 5.38, -0.294], [-6.212, 3.586, 0.294], [3.106, 3.586, 0.294], [-3.106, 3.586, 0.294], [-1.553, 6.276, 0.294], [-1.553, 0.897, 0.294], [0.0, 3.586, 0.294], [1.553, 6.276, 0.294], [-6.212, 3.586, 2.193], [3.106, 3.586, 2.193], [-3.106, 3.586, 2.193], [-1.553, 6.276, 2.193], [-1.553, 0.897, 2.193], [0.0, 3.586, 2.193], [1.553, 6.276, 2.193], [-4.659, 2.69, 2.781], [-3.106, 5.38, 2.781], [-1.553, 2.69, 2.781], [0.0, 5.38, 2.781], [0.0, 0.0, 2.781], [1.553, 2.69, 2.781], [3.106, 5.38, 2.781], [-4.658, 2.688, 4.675], [-3.104, 5.381, 4.676], [-1.55, 2.687, 4.68], [0.001, 5.379, 4.674], [-0.003, -0.0, 4.68], [1.552, 2.689, 4.676], [3.108, 5.383, 4.679], [-6.212, 3.583, 5.271], [3.104, 3.588, 5.269], [-3.104, 3.586, 5.269], [-1.55, 6.274, 5.279], [-1.553, 0.896, 5.292], [0.001, 3.589, 5.28], [1.55, 6.274, 5.279], [3.096, 3.595, 7.153], [-3.094, 3.589, 7.154], [-6.214, 3.572, 7.158], [-1.545, 6.277, 7.171], [-0.003, 3.594, 7.173], [1.55, 6.269, 7.171], [-1.554, 0.897, 7.199], [1.551, 2.677, 7.75], [-3.115, 5.388, 7.747], [-4.644, 2.69, 7.754], [-1.545, 8.06, 7.781], [-1.55, 2.704, 7.779], [3.092, 5.375, 7.783], [0.001, 5.381, 7.806], [-3.154, 5.418, 9.61], [1.55, 2.623, 9.616], [-4.594, 2.706, 9.621], [-1.536, 2.719, 9.675], [3.08, 5.38, 9.68], [-1.548, 8.046, 9.678], [-0.002, 5.383, 9.713], [-1.556, 0.902, 10.212], [-6.188, 3.546, 10.303], [-3.087, 3.626, 10.319], [3.066, 3.58, 10.32], [0.03, 3.575, 10.346], [-1.576, 6.26, 10.352], [1.549, 6.298, 10.37], [1.541, 3.746, 12.334], [-5.592, 2.265, 12.348], [-2.335, 4.921, 12.358], [-1.63, 0.978, 12.555], [-4.724, 4.541, 14.451], [-1.617, 7.243, 14.552], [-0.844, 3.209, 14.561], [2.262, 5.883, 14.571], [0.718, 1.425, 14.828], [-0.07, 5.447, 14.808], [-3.187, 2.751, 14.842], [3.825, 4.083, 14.837], [-2.392, 4.997, 16.982], [1.496, 3.654, 16.983], [-5.498, 2.313, 16.98], [-1.612, 0.965, 17.006], [-0.843, 3.204, 19.163], [-4.724, 4.547, 19.162], [2.263, 5.898, 19.177], [-1.616, 7.241, 19.17], [-0.065, 5.446, 19.414], [3.815, 4.101, 19.414], [-3.172, 2.758, 19.443], [0.713, 1.414, 19.442], [-2.384, 5.007, 21.61], [1.491, 3.66, 21.623], [-5.504, 2.313, 21.604], [-1.609, 0.961, 21.595]]}, "structure_relaxed_in_r2scan": {"lattice_angstrom": [[6.212, 5.38, 0.0], [-7.765, 2.69, 0.0], [-0.087, -0.773, 37.242]], "species": ["Ga", "Ga", "Ga", "Ga", "Ga", "Ga", "Ga", "Ga", "La", "La", "La", "La", "N", "N", "N", "N", "Al", "Al", "Al", "Al", "Al", "Al", "Al", "N", "N", "N", "N", "N", "N", "N", "Al", "Al", "Al", "Al", "Al", "Al", "Al", "N", "N", "N", "N", "N", "N", "N", "Al", "Al", "Al", "Al", "Al", "Al", "Al", "N", "N", "N", "N", "N", "N", "N", "Al", "Al", "Al", "Al", "Al", "Al", "Al", "N", "N", "N", "N", "N", "N", "N", "Al", "Al", "Al", "Al", "Al", "Al", "Al", "N", "N", "N", "N", "N", "N", "N", "Al", "Al", "Al", "Al", "Al", "Al", "Al", "N", "N", "N", "N", "N", "N", "N", "Al", "Al", "Al", "Al", "Al", "Al", "Al", "N", "N", "N", "N", "N", "N", "N", "Al", "Al", "Al", "Al", "Al", "Al", "Al", "N", "N", "N", "N", "N", "N", "N", "La", "La", "La", "La", "Ga", "Ga", "Ga", "Ga", "Ga", "Ga", "Ga", "Ga", "La", "La", "La", "La", "Ga", "Ga", "Ga", "Ga", "Ga", "Ga", "Ga", "Ga", "La", "La", "La", "La"], "cartesian_positions_angstrom": [[3.921, 4.877, -13.44], [-3.066, 3.535, -13.44], [-0.754, 3.971, -13.375], [0.024, 6.23, -13.411], [0.804, 2.161, -13.299], [-4.635, 5.32, -13.317], [2.357, 6.673, -13.206], [-1.558, 7.992, -13.146], [1.596, 4.401, -10.986], [-5.302, 3.012, -10.904], [-1.54, 2.061, -10.687], [-2.467, 5.612, -10.672], [-3.292, 3.394, -9.768], [-0.141, 3.559, -9.732], [3.489, 3.942, -9.764], [-0.093, 7.197, -9.043], [3.181, 3.631, -7.972], [-3.111, 3.58, -7.911], [0.02, 3.548, -7.9], [1.373, 6.395, -7.761], [-6.21, 3.419, -7.721], [-1.34, 6.375, -7.714], [-1.617, 0.889, -7.212], [1.614, 2.614, -7.326], [-2.99, 5.423, -7.322], [-1.556, 2.697, -7.193], [2.988, 5.413, -7.211], [0.034, 5.281, -7.085], [-4.596, 2.736, -7.075], [-0.042, 0.031, -7.031], [-4.628, 2.708, -5.228], [-3.084, 5.394, -5.367], [-1.552, 2.757, -5.267], [0.007, 5.345, -5.236], [0.021, -0.009, -5.168], [1.571, 2.668, -5.369], [3.011, 5.349, -5.269], [-6.2, 3.596, -4.668], [3.111, 3.568, -4.726], [-3.087, 3.627, -4.673], [-1.551, 6.263, -4.671], [-1.598, 0.905, -4.753], [0.03, 3.553, -4.677], [1.533, 6.285, -4.653], [-6.212, 3.586, -2.781], [3.106, 3.586, -2.781], [-3.106, 3.586, -2.781], [-1.553, 6.276, -2.781], [-1.553, 0.897, -2.781], [0.0, 3.586, -2.781], [1.553, 6.276, -2.781], [-4.659, 2.69, -2.193], [-3.106, 5.38, -2.193], [-1.553, 2.69, -2.193], [0.0, 5.38, -2.193], [0.0, 0.0, -2.193], [1.553, 2.69, -2.193], [3.106, 5.38, -2.193], [-4.659, 2.69, -0.294], [-3.106, 5.38, -0.294], [-1.553, 2.69, -0.294], [0.0, 5.38, -0.294], [0.0, 0.0, -0.294], [1.553, 2.69, -0.294], [3.106, 5.38, -0.294], [-6.212, 3.586, 0.294], [3.106, 3.586, 0.294], [-3.106, 3.586, 0.294], [-1.553, 6.276, 0.294], [-1.553, 0.897, 0.294], [0.0, 3.586, 0.294], [1.553, 6.276, 0.294], [-6.212, 3.586, 2.193], [3.106, 3.586, 2.193], [-3.106, 3.586, 2.193], [-1.553, 6.276, 2.193], [-1.553, 0.897, 2.193], [0.0, 3.586, 2.193], [1.553, 6.276, 2.193], [-4.659, 2.69, 2.781], [-3.106, 5.38, 2.781], [-1.553, 2.69, 2.781], [0.0, 5.38, 2.781], [0.0, 0.0, 2.781], [1.553, 2.69, 2.781], [3.106, 5.38, 2.781], [-4.659, 2.689, 4.684], [-3.105, 5.381, 4.684], [-1.551, 2.688, 4.687], [0.0, 5.38, 4.681], [-0.003, 0.0, 4.688], [1.551, 2.69, 4.684], [3.107, 5.383, 4.686], [-6.212, 3.585, 5.263], [3.104, 3.588, 5.259], [-3.105, 3.588, 5.26], [-1.55, 6.275, 5.267], [-1.554, 0.897, 5.278], [0.001, 3.59, 5.268], [1.55, 6.275, 5.267], [3.096, 3.596, 7.158], [-3.095, 3.589, 7.159], [-6.215, 3.574, 7.164], [-1.544, 6.276, 7.173], [-0.001, 3.594, 7.175], [1.549, 6.27, 7.172], [-1.554, 0.898, 7.198], [1.55, 2.68, 7.732], [-3.114, 5.389, 7.723], [-4.646, 2.689, 7.732], [-1.549, 8.06, 7.754], [-1.548, 2.703, 7.755], [3.093, 5.378, 7.756], [0.002, 5.381, 7.782], [-3.158, 5.419, 9.602], [1.55, 2.621, 9.617], [-4.595, 2.71, 9.616], [-1.537, 2.721, 9.672], [3.077, 5.38, 9.673], [-1.548, 8.043, 9.673], [-0.001, 5.382, 9.713], [-1.556, 0.902, 10.185], [-6.192, 3.543, 10.264], [-3.086, 3.63, 10.276], [3.066, 3.584, 10.283], [0.028, 3.575, 10.31], [-1.577, 6.26, 10.306], [1.553, 6.301, 10.332], [1.532, 3.739, 12.356], [-5.582, 2.264, 12.364], [-2.337, 4.933, 12.371], [-1.626, 0.972, 12.538], [-4.732, 4.541, 14.469], [-1.617, 7.246, 14.595], [-0.851, 3.203, 14.609], [2.266, 5.879, 14.638], [0.716, 1.426, 14.817], [-0.066, 5.443, 14.686], [-3.192, 2.749, 14.793], [3.827, 4.08, 14.806], [-2.387, 4.996, 16.999], [1.486, 3.655, 17.003], [-5.499, 2.298, 17.005], [-1.616, 0.957, 17.026], [-0.84, 3.201, 19.334], [-4.725, 4.545, 19.311], [2.262, 5.894, 19.351], [-1.612, 7.236, 19.327], [-0.057, 5.44, 19.275], [3.82, 4.099, 19.294], [-3.168, 2.754, 19.305], [0.717, 1.411, 19.316], [-2.392, 5.005, 21.611], [1.493, 3.652, 21.643], [-5.509, 2.312, 21.639], [-1.612, 0.948, 21.629]]}}], "notes_on_the_results": {"known_limit": "This design's search didn't favour stoichiometric faces.", "notes": ["the chemical potentials given are in the middle of the range that the two crystals allow; the search could add or remove atoms at those, as if from a reservoir, and the interface energy includes what that gained; had the two crystals been their only source, with pure elements left over, the same cells would give about 2.9 J/m², or less if those elements reacted in turn"]}, "run_times": ["structure search with the learned potential PET-MAD, 2 runs (156 to 199 atoms): 767 to 927 s each on 16 vCPUs (AMD EPYC).", "r²SCAN relaxation in our DFT code (156 atoms): 117 s on 16 vCPUs (Intel Xeon).", "r²SCAN single point in our DFT code (156 atoms): 444 s on 16 vCPUs (AMD EPYC)."]}